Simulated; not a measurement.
{"formula": "Cd2TeSe", "space_group": "P3m1", "property": "lattice thermal conductivity", "of": {"temperature_K": 300}, "method": {"name": "the phonons' Boltzmann equation with three-phonon, four-phonon and isotope scattering, and wave-like tunnelling between branches, on forces from r²SCAN+rVV10", "program": "The DFT code, phono3py 4.13 and FourPhonon 1.3, with our own scripts for the force constants", "known_error": "In our test of r²SCAN near 300 K on 44 crystals that are bonded in three dimensions, it lay typically 13% above single crystals' measured values and 50% above polycrystals', and one in ten was off by a factor of 2."}, "notes": ["Te and Se are ordered here on sites with like surroundings, over which a real sample may mix them at random. The conductivity is the ordered model's. Scattering by disorder is left out, so the disordered alloy's may be several times lower, above all where it mixes unlike masses.", "The conductivity is a mean over directions, for the perfect lattice as it is at 0 K, whether or not that survives to this temperature.", "The force constants were fitted to the forces in 150 randomly displaced supercells, with Born charges found by perturbation theory with r²SCAN.", "The strongest bonds set the cubic forces' share, which says little of a loosely held atom.", "The carriers' medians are weighted by the heat that each mode carries, and that of the free path needn't be the product of the other two. These medians follow whichever modes still carry the heat, so more scattering can raise them.", "Branches are counted from the lowest at each wavevector.", "The phonons' mesh has 3,971 wavevectors, and a listed mode's share of the heat is that of all its equivalent wavevectors together. The modes nearest Γ also stand for the longer waves that the mesh misses, so their shares, and those of the lowest frequencies, depend on the mesh. The four-phonon rates are sampled at random, so the lifetime and share of a mode that is scattered mostly that way can be far off.", "Tunnelling between branches is in the conductivity, and is left out of the shares of the heat and of the medians.", "The grains' walls are taken to scatter every phonon. The values by axis within one grain have the bulk crystal's tunnelling.", "An element's sites are numbered in the order in which the structure lists them.", "Wavevectors q are in the reciprocal axes of the conventional cell.", "The values leave out spin–orbit coupling.", "The remaining notes are on the crystal's structure and ground state.", "Without spin–orbit coupling, a narrow gap in r²SCAN+rVV10 of a compound of Sb, Te, Hg or Tl can be too wide as well as too narrow.", "With spin–orbit coupling a gap in r²SCAN+rVV10 is usually too narrow, so it needn't be nearer the real one than the gap without."], "caution": "The crystal's structure or ground state is in some doubt; see the notes after the results.", "values": {"conductivity_W_per_m_K": 3.4, "conductivity_by_axis_W_per_m_K": {"a": 3.5, "b": 3.5, "c": 3.2}, "isotopically_pure_conductivity_W_per_m_K": 3.5, "conductivity_in_100_nm_grains_W_per_m_K": 1.9, "conductivity_by_axis_within_one_100_nm_grain_W_per_m_K": {"a": 2.0, "b": 2.0, "c": 1.7}, "frequency_below_which_heat_is_carried_in_100_nm_grains_cm-1": {"50%": 35, "90%": 89}, "percent_of_heat_by_the_lowest_three_branches_in_100_nm_grains": 59, "lattice_thermal_diffusivity_mm2_per_s": 2.7, "isochoric_heat_capacity_MJ_per_m3_K": 1.28, "heat_carriers": {"median_free_path_nm": 76, "median_speed_km_per_s": 1.5, "median_lifetime_ps": 44, "percent_of_heat_capacity_that_carries_half_the_heat": 0.98}, "frequency_below_which_heat_is_carried_cm-1": {"50%": 24, "90%": 64}, "percent_of_heat_by_frequency_cm-1": {"0 to 10": 9, "10 to 20": 32, "20 to 30": 18, "30 to 40": 15, "40 to 50": 11, "50 to 60": 4, "60 to 70": 2, "70 to 80": 2, "80 to 90": 2, "90 to 100": 3, "over 100": 3}, "percent_of_heat_by_branch": {"1": 24, "2": 32, "3": 16, "4": 6, "5": 19, "6": 2, "7 to 12": 1}, "modes_that_carry_the_most_heat": [{"branch": 3, "at": "q = (1/19, 0, 0)", "equivalent_wavevectors": 6, "frequency_cm-1": 16, "speed_km_per_s": 3.4, "lifetime_ps": 180, "percent_of_heat": 5.5}, {"branch": 2, "at": "q = (1/19, 0, 0)", "equivalent_wavevectors": 6, "frequency_cm-1": 7, "speed_km_per_s": 1.6, "lifetime_ps": 370, "percent_of_heat": 2.7}, {"branch": 2, "at": "q = (1/19, 0, 1/11)", "equivalent_wavevectors": 6, "frequency_cm-1": 11, "speed_km_per_s": 1.8, "lifetime_ps": 300, "percent_of_heat": 2.3}, {"branch": 1, "at": "q = (1/19, 0, 0)", "equivalent_wavevectors": 6, "frequency_cm-1": 7, "speed_km_per_s": 1.4, "lifetime_ps": 400, "percent_of_heat": 2.3}, {"branch": 3, "at": "q = (0, 0, 1/11)", "equivalent_wavevectors": 2, "frequency_cm-1": 15, "speed_km_per_s": 3.7, "lifetime_ps": 170, "percent_of_heat": 2.1}, {"branch": 3, "at": "q = (0, 1/19, 1/11)", "equivalent_wavevectors": 6, "frequency_cm-1": 21, "speed_km_per_s": 3.3, "lifetime_ps": 74, "percent_of_heat": 1.9}, {"branch": 1, "at": "q = (1/19, 0, 1/11)", "equivalent_wavevectors": 6, "frequency_cm-1": 9, "speed_km_per_s": 1.5, "lifetime_ps": 340, "percent_of_heat": 1.7}, {"branch": 2, "at": "q = (1/19, 1/19, 1/11)", "equivalent_wavevectors": 12, "frequency_cm-1": 14, "speed_km_per_s": 1.5, "lifetime_ps": 200, "percent_of_heat": 1.7}], "heat_capacity_weighted_anharmonic_linewidth_percent_of_frequency": 3.4, "cubic_forces_at_classical_thermal_displacements_percent_of_harmonic": 25, "four_phonon_percent_of_heat_carrying_phonons_scattering": 33, "tunnelling_percent_of_conductivity": 2}, "structure": {"cell": {"a": 4.459, "c": 7.303}, "sites": [["Cd", "1a", 0, 0, 0], ["Cd", "1b", "1/3", "2/3", 0.4678], ["Te", "1a", 0, 0, 0.613], ["Se", "1b", "1/3", "2/3", 0.1059]], "relaxed_in": "r²SCAN+rVV10", "starting_structure": "a calculated one from the Materials Project"}, "ground_state": {"method": "r²SCAN+rVV10", "program": "dft", "energy_above_hull_meV_per_atom": 21, "magnetic_order": "none"}, "notes_on_the_results": {"notes": ["The conductivity would be 61% higher without four-phonon scattering, and 2% lower in the relaxation-time approximation.", "Our own correction for the longest sound waves, which phono3py's mesh samples poorly, gives 10% of the conductivity.", "Tunnelling isn't calculated again for the mean values without four-phonon scattering, with one isotope of each element and in grains, but is held at 0.07 W/(m K).", "By the fitted force constants, the lowest optical mode at Γ is 28 cm⁻¹, moving the atoms mostly perpendicular to c, with 60% of its kinetic energy on Cd (36% on Cd1 and 23% on Cd2), 21% on Te and 19% on Se; and the lowest mode of the waves that double the cell, at A, is 22 cm⁻¹, moving the atoms mostly perpendicular to c, with 51% of its kinetic energy on Cd (43% on Cd2) and 43% on Te. Under 40 cm⁻¹ the fit can be off by tens of cm⁻¹, and can hide a weak instability.", "A separate calculation of its harmonic spectrum, by frozen waves, found no imaginary mode at its own wavevectors.", "The remaining notes are on the crystal's structure and ground state.", "Another structure of this formula, one from the Materials Project in space group P-4m2, lies 6 meV per atom below the crystal."]}, "run_times": {"this_property": ["Drawing of randomly displaced supercells: 1 s on 4 vCPUs (AMD EPYC).", "r²SCAN+rVV10 single point, 82 runs: from 10 s (20 atoms, 16 k-points) to 29 s (32 atoms, 18 k-points) on 16 vCPUs (AMD EPYC), summing to 24 min.", "r²SCAN+rVV10 single point, 72 runs: from 15 s (16 atoms, 2×2×2 k-mesh) to 39 s (20 atoms, 12 k-points) on 4 vCPUs (AMD EPYC), summing to 34 min.", "r²SCAN DFPT permittivity and Born charges with their ground state (4 atoms, 375 k-points, further k-points of its own for the field's response): 22 s on 16 vCPUs (AMD EPYC).", "phono3py and FourPhonon, phonon Boltzmann transport with three-phonon scattering and randomly sampled four-phonon processes, after a fit of force constants to given forces (4 atoms, 3,971 three-phonon q-points): 5.5 min on 16 vCPUs (Intel Xeon).", "Together these used 10 vCPU-hours."]}}